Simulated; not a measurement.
{"formula": "La3Pd2Al7", "space_group": "R-3m", "property": "plasma frequency and Fermi velocity", "method": {"name": "r²SCAN", "program": "The DFT code and BoltzTraP2 26.3.1", "known_error": "In our tests on 28 metals, its plasma frequencies missed the measured ones by 13% in the median and were mostly too high, most of all in the magnets Fe and FeSn, at 1.7 and 2.6 times the measured."}, "notes": ["BoltzTraP2 interpolated the bands from 264 irreducible k-points. The sums over the Fermi surface are at 300 K, without spin–orbit coupling. The plasma frequency is Drude's, unscreened. All electrons are taken to have one mean free path λ, which isn't calculated. Correlations that make electrons heavier are left out."], "structure": {"cell": {"a": 5.641, "c": 26.725}, "sites": [["La", "3a", 0, 0, 0], ["La", "6c", 0, 0, 0.1453], ["Pd", "6c", 0, 0, 0.3365], ["Al", "3b", 0, 0, 0.5], ["Al", "18h", 0.1633, 0.8367, 0.2561]], "relaxed_in": "r²SCAN", "starting_structure": "a calculated one from the Alexandria database"}, "values": {"plasma_frequency_eV": 3.87, "rms_fermi_velocity_1e5_m_per_s": 5.2, "resistivity_times_mean_free_path_1e-16_ohm_m2": 17.8, "lowest_plasma_frequency_eV": 3.5, "highest_plasma_frequency_eV": 4.05, "resistivity_times_mean_free_path_along_best_axis_1e-16_ohm_m2": 15.9, "resistivity_times_mean_free_path_along_worst_axis_1e-16_ohm_m2": 23.5}, "ground_state": {"method": "r²SCAN", "program": "dft", "energy_above_hull_meV_per_atom": 0, "magnetic_order": "none"}, "notes_on_the_results": {"notes": ["The plasma frequency is 4.05 eV in the ab plane and 3.50 along c, with a root mean square of 3.87. On their own k-mesh, these sums have 0.43 states per eV and atom at the Fermi level.", "The resistivity times λ is 15.9 × 10⁻¹⁶ Ω m² in the ab plane and 23.5 along c, with a harmonic mean of 17.8."]}, "run_times": {"this_property": ["r²SCAN single point with band energies (12 atoms, 196 k-points, bands at 40 k-points): 17 s on 4 vCPUs (AMD EPYC).", "r²SCAN single point with band energies, 4 runs (12 atoms, 196 k-points): from 8 s (bands at 98 k-points) to 19 s (bands at 320 k-points) on 16 vCPUs (AMD EPYC), summing to 53 s.", "BoltzTraP2, band interpolation and Boltzmann transport, 3 runs (12 atoms, 5 bands): from 4 s (40 irreducible k-points) to 6 s (264 irreducible k-points) on 4 vCPUs (AMD EPYC), summing to 15 s.", "Together these used 16 vCPU-minutes."]}}